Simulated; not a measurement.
{"formula": "K2CeErSe4", "space_group": "P2/m", "property": "refractive index and optical absorption", "method": {"name": "r²SCAN+rVV10 by independent particles, moved to HSE06's gap, without excitons, local fields, phonons or spin–orbit coupling", "program": "our DFT code", "known_error": "We have no test on magnets or with 4f electrons held in the core, and in our tests on 54 other crystals with direct gaps over 1.2 eV, it missed the refractive index measured below the gap by 3% on average."}, "notes": ["Spin–orbit coupling, which is left out, splits a partly filled f shell, and may change the gap and this spectrum markedly.", "The onsets share the error of HSE06's gap. We have no test on such magnets, and in our tests on 44 magnetic insulators of 3d metals HSE06 missed the measured gap by 0.7 eV on average.", "Coordinates of k are in the reciprocal axes of the conventional cell.", "The remaining notes are on the crystal's structure and ground state.", "Er is calculated as trivalent, with its 4f electrons held in the core, so their moment and levels are left out. Its PAW file is pslibrary's, regenerated with an added f projector that was set by agreement with VASP.", "r²SCAN leaves the 4f electron of trivalent Ce at the Fermi level, which can make an insulator a metal. A partly filled 4f shell has several states in r²SCAN, and a calculation can end in one that is up to 0.1 eV per atom above the lowest.", "r²SCAN+rVV10 can choose the wrong magnetic order, or give one to a crystal that really has none."], "caution": "Some of these results are doubtful; see the notes after them.", "structure": {"cell": {"a": 7.366, "b": 4.246, "c": 7.933, "beta": 107.95}, "sites": [["K", "1a", 0, 0, 0], ["K", "1e", 0.5, 0.5, 0], ["Ce", "1f", 0, 0.5, 0.5], ["Er", "1g", 0.5, 0, 0.5], ["Se", "2m", 0.2488, 0, 0.7119], ["Se", "2n", 0.2747, 0.5, 0.2929]], "relaxed_in": "r²SCAN+rVV10", "starting_structure": "a calculated one from the Alexandria database"}, "values": {"refractive_index_at_long_wavelengths": 2.1, "electronic_permittivity": 4.4, "refractive_index_at_589_nm": 2.17, "refractive_index_at_589_nm_by_polarisation": {"perpendicular to the ab plane": 2.08, "along b": 2.21, "along a": 2.21}, "birefringence_at_long_wavelengths": 0.105, "birefringence_at_589_nm": 0.125, "abbe_number": 21, "onset_of_direct_absorption_at_1_per_μm_eV": 2.93, "onset_above_band_gap_eV": 0.15, "onset_of_direct_absorption_at_10_per_μm_eV": 4.94, "direct_absorption_at_589_nm_per_μm": 0, "efficiency_of_an_ideal_solar_cell_0.5_μm_thick_by_direct_absorption_percent": 3.6}, "ground_state": {"method": "r²SCAN+rVV10", "program": "our DFT code", "energy_above_hull_meV_per_atom": 10, "magnetic_order_without_the_4f_moments_of_Er": "ferromagnetic", "kind_of_order_is_decided_in_this_method": false}, "notes_on_the_results": {"notes": ["Every transition is moved up by 1.96 eV, which makes the least direct gap 2.81 eV, as in HSE06. The band gap in HSE06 is 2.78 eV, and without a phonon or the flip of a spin nothing is absorbed between the two.", "The transition across r²SCAN+rVV10's least direct gap, at the zone-boundary point k = (0.5, 0.5, −0.5), is weak: its Kane energy 2|p|²/m is 0.03 eV, as a mean over polarisations. The first transition at that point whose mean Kane energy is 1 eV or more lies 1.99 eV higher.", "Some polarisation reaches 1 per μm at 2.89 eV, but from 3.41 to 4.11 eV none does, and only at 4.84 eV do they all. The first polarisation lies along b and the last at 6° from c, 90° apart. In between, the strongest absorption falls back to 0.36 per μm, at 4.51 eV.", "Up to 10 eV, the mean ε₂, smoothed by 0.1 eV, has peaks of 0.18 at 3.1 eV, 7.0 at 5.7 eV and 8.1 at 8.4 eV.", "Sunlight (AM1.5G) offers 3.3 mA/cm² above the band gap of 2.78 eV, of which a film 500 nm thick on a mirror, with no reflection at its front, absorbs 1.6. With only the radiative loss of a perfect absorber with that gap, a film's efficiency would be 3.6%. That is as uncertain as the absorption near the edge.", "The shift exceeds the gap that it corrects, so the strength of the absorption near the edge is uncertain. Where that absorption is strong, the index is uncertain too, even at long wavelengths. In a magnet one shift for all transitions is crude, and those within an ion's own shell, which colour many such crystals, are missing. The 4f electrons of Er are held in the core, so every transition from or to them is missing, and the real crystal can absorb light below these onsets. r²SCAN+rVV10 misplaces the f levels of Ce, so the transitions from or to them are unreliable.", "A weaker band lies below the main absorption, and the onset at 1 per μm may be either's.", "The remaining notes are on the crystal's structure and ground state.", "The magnetic order is undecided, since the lowest states are too close to rank with confidence.", "The gap depends on the order: in r²SCAN+rVV10 and on the same k-points, another state, with opposed spins and no net moment, has a gap that is 0.08 eV wider.", "Beside the open 4f shell of trivalent Ce, the gap in r²SCAN+rVV10 usually opens at the 4f levels, and one of this size was typically a third of HSE06's in our tests."]}, "run_times": {"this_property": ["Our DFT code, HSE06 single point with band energies (8 atoms, 45 k-points, bands at 7 k-points, spin-polarised): 3.2 min on 16 vCPUs (AMD EPYC).", "Our DFT code, r²SCAN+rVV10 single point with independent-particle optics, 2 runs (8 atoms, 180 k-points, spin-polarised): 26 s (1 k-point for the optics, 31 empty bands) and 3.0 min (59 empty bands, k·p interpolation between the k-points) on 16 vCPUs (AMD EPYC).", "Together these used 1.8 vCPU-hours."]}}